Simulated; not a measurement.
{"formula": "KFeTeO6", "space_group": "P312", "property": "effective masses", "method": {"name": "r²SCAN+U without spin–orbit coupling or phonons, as the bare bands' conductivity masses, averaged over each edge's carriers at 300 K", "program": "The DFT code and BoltzTraP2 26.3.1"}, "notes": ["A carrier's mass is the harmonic mean over directions.", "The distance to the next band is the least at one k-point, among the states within 0.1 eV of the edge.", "A density-of-states mass is that of one band with both spins which would hold as many carriers.", "The moments are held in their order, which a real crystal may have lost at 300 K. Another order, even of nearly the same energy, can halve or double a heavy mass.", "These masses can depend strongly on the U, and with the same U two codes differed by a quarter in one of our tests. Real carriers in such a crystal may hop as small polarons, which are left out.", "Coordinates of k are in the reciprocal axes of the conventional cell.", "The remaining notes are on the crystal's structure and ground state.", "In our tests on oxides, the gap in r²SCAN with a U missed measured ones by 0.5 eV on average, and was about as often too wide as too narrow.", "r²SCAN+U can choose the wrong magnetic order, or give one to a crystal that really has none."], "caution": "Some of these results are doubtful; see the notes after them.", "values": {"electron_mass_mₑ": 3.4, "electron_masses_by_direction_mₑ": {"in the ab plane": 2.5, "along c": 11}, "electron_density_of_states_mass_mₑ": 3.5, "effective_density_of_conduction_states_at_300_K_per_cm3": 1.7e+20, "conduction_bottom_at": "near k = (0.33, 0.33, 0.21)", "distance_to_the_next_conduction_band_of_its_spin_eV": 0.43, "distance_to_the_conduction_bottom_of_the_other_spin_eV": 0.4, "hole_mass_mₑ": 9.9, "hole_masses_by_direction_mₑ": {"in the ab plane": 7.9, "along c": 21}, "hole_density_of_states_mass_mₑ": 15, "effective_density_of_valence_states_at_300_K_per_cm3": 1.5e+21, "valence_top_at": "M", "distance_to_the_next_valence_band_of_its_spin_eV": 0.02, "distance_to_the_valence_top_of_the_other_spin_eV": 0.06}, "structure": {"cell": {"a": 5.046, "c": 6.013}, "sites": [["K", "1a", 0, 0, 0], ["Fe", "1d", "1/3", "2/3", 0.5], ["Te", "1f", "2/3", "1/3", 0.5], ["O", "6l", 0.009, 0.3871, 0.3227]], "relaxed_in": "r²SCAN+U (U = 2.5 eV on Fe)", "starting_structure": "a calculated one from the Alexandria database"}, "ground_state": {"method": "r²SCAN+U", "program": "dft", "energy_above_hull_meV_per_atom": 80, "magnetic_order": "ferromagnetic", "kind_of_order_is_decided_in_this_method": false}, "notes_on_the_results": {"notes": ["HSE06 puts the valence top near k = (0.66, −0.33, 0.21), so the holes' masses may differ from these.", "The remaining notes are on the crystal's structure and ground state.", "The magnetic order is undecided, since the lowest states are too close to rank with confidence."], "on_the_method": {"known_error": "We have no test on magnets or on bands as narrow as its electrons' and holes', whose masses depend strongly on the functional and the U, and whose real carriers often hop as small polarons."}}, "run_times": {"this_property": ["r²SCAN+U single point with band energies, 4 runs (9 atoms, 294 k-points, spin-polarised): from 9 s (bands at 55 k-points) to 55 s (bands at 320 k-points) on 16 vCPUs (Intel Xeon), summing to 2.2 min.", "r²SCAN+U single point with band energies, 2 runs (9 atoms, 294 k-points, spin-polarised): 29 s (bands at 1 k-point) and 38 s (bands at 25 k-points) on 4 vCPUs (Intel Xeon).", "BoltzTraP2, band interpolation and Boltzmann transport (9 atoms, 12 bands, 319 irreducible k-points): 11 s on 4 vCPUs (AMD EPYC).", "Together these used 41 vCPU-minutes."]}}